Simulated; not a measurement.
{"material": "amorphous SiO₂/largely crystalline HfO₂ with an oxide layer of 75% Nb and 25% Y", "family": "dipole layers between amorphous silica and largely crystalline hafnia", "design": {"dopant": "Y", "codopant": "Nb", "share": 75}, "added_cations_1e14_per_cm2": {"Nb": 5.44, "Y": 1.81}, "method": "Learned potentials made this structure. NEP89 quenched the two films, and PET-MAD relaxed them, and then, with every mass set to 25 u, melted the middle of the stack at 5000 K, held it at 3200 K for 4.5 ps, cooled it to 1400 K in 9 ps and then to 100 K, and relaxed it. r²SCAN at 500 eV (PAW, Γ point, dipole correction) then relaxed it for up to 12 steps, towards 0.12 eV/Å. Atoms tagged 0 stayed where the potentials put them, and those tagged 2 moved as one body. The undoped stacks' and crystalline oxides' values were calculated beforehand in the DFT code, with the same PAW files. A threshold shift is the vacuum step of a blank, which is the same stack with a layer of HfO₂, less this stack's.", "check_against_measurements": "This method missed its check: for six elements, differences between mean shifts were 0.32 V off, where 0.25 was allowed and predicting no change gives 0.44. That supports a large change's direction, and not its size. The other quantities are unchecked. No measured shift was compared for Nb. Measured with Y alone, in other stacks: −0.14 V for 0.1 nm of its oxide, and −0.22 V for 0.7 nm (Zheng et al., IEEE Transactions on Electron Devices, 2022).", "limits": "There is no silicon channel, gate metal or fixed charge, and the layer was put at the interface by hand. The potentials have no explicit long-range electrostatics. PET-MAD's energies favour large dipoles more than r²SCAN's do, so it probably exaggerates differences between layers. The slab's free faces can set its gap. The melt's height is fixed by an assumed volume for each oxide, which the added thickness mostly repeats.", "note": "This is one small glass. Its step scatters from glass to glass by 0.6 to 1.2 V, depending on the layer, so only the mean of many is a prediction. A state's shares are as the DFT code divides it among the atoms, and another division would give other shares.", "zero_of_the_shifts": "The blank only adds HfO₂ to HfO₂, which should shift nothing, yet its vacuum step lies 0.26 ± 0.05 V from that of the stack with no layer, for an unknown cause. So the zero of these shifts is unsure by about that much, and those from the blank were mostly more negative than the measured ones. This layer's mean shift is negative from the blank and positive from the stack with no layer, so the calculation doesn't show which way it moves a threshold.", "threshold_shift_of_all_cells_V": {"mean": -0.268, "standard_error": 0.062, "cells": 126, "mean_from_the_stack_with_no_layer": 0.007}, "r2SCAN": {"vacuum_step_hafnia_less_silica_eV": -2.173, "slab_gap_eV": 3.292, "highest_filled_state_shares": {"Si": 0.03, "O": 0.96, "Hf": 0.01, "Y": 0.0, "Nb": 0.0}, "lowest_empty_state_shares": {"Si": 0.0, "O": 0.31, "Hf": 0.07, "Y": 0.0, "Nb": 0.62}, "threshold_shift_V": 0.307, "largest_force_left_eV_per_angstrom": 0.113, "dopants": {"Nb": {"effective_coordination_number": 4.85, "oxygen_bond_angstrom": 1.944, "share_of_its_oxygens_on_Si": 0.14, "share_of_its_oxygens_on_Hf": 0.66}, "Y": {"effective_coordination_number": 6.09, "oxygen_bond_angstrom": 2.321, "share_of_its_oxygens_on_Si": 0.25, "share_of_its_oxygens_on_Hf": 0.58}}, "Si_O_Si_bridges": 44, "oxygens_on_one_Si": 8, "O_O_bonds": 0}, "structure_from_the_learned_potentials": {"cell_angstrom": [10.5, 10.5, 29.0], "elements": "Si O O O O Si O Si O O O O O O O O Si O O O O Si Si O Si Si Si Si O O O O O O O O O Si O O O Si Si O O O Si O Si Si Si Si O O Si O O O O O O O Si Si O O Si Si O Si O O O O O O O Hf O O O O O O Hf Hf Hf Hf Hf Hf Hf O O Hf Hf Hf Hf Hf Hf Hf Hf Hf Hf O O O O O Hf O O O Hf O O Hf O O O O O O O O O O O O O Hf O O Hf O O O O O Hf O O O O O O O Y Nb O O O O O Nb Nb O Nb Y O Nb O O O O O O O O Nb O", "tags": "00000110011001011111111110001000100000011011111001110100100101001111111022111212111212111222212111111221221221112122111222122212221122221112211211111111111111111111111111", "positions_angstrom": [[9.438, 1.567, 7.178], [3.667, 6.087, 7.337], [10.252, 8.343, 5.558], [7.912, 2.169, 7.331], [0.241, 3.894, 8.459], [1.682, 7.754, 13.303], [5.334, 4.702, 13.715], [0.986, 3.529, 7.086], [6.335, 0.138, 7.092], [6.691, 4.651, 11.35], [6.757, 0.401, 11.114], [3.45, 8.221, 8.861], [4.907, 9.695, 5.201], [1.142, 2.123, 10.688], [9.073, 8.654, 8.057], [0.202, 2.176, 13.257], [2.278, 5.373, 11.433], [7.911, 2.566, 10.835], [1.372, 5.55, 10.07], [2.873, 8.393, 14.194], [5.432, 8.821, 10.884], [6.068, 7.378, 10.598], [5.329, 5.133, 12.15], [3.858, 4.904, 11.396], [10.379, 5.078, 9.526], [6.342, 1.71, 7.448], [2.511, 9.424, 8.271], [1.383, 8.343, 5.761], [10.092, 8.087, 10.474], [2.467, 2.821, 7.208], [5.47, 8.047, 7.141], [5.261, 2.635, 6.632], [5.684, 6.718, 12.021], [9.355, 0.16, 6.397], [1.267, 4.969, 6.412], [10.402, 2.577, 6.322], [9.43, 6.233, 8.798], [3.481, 10.419, 5.612], [10.253, 1.352, 8.572], [1.768, 10.339, 9.379], [5.359, 6.586, 9.361], [2.72, 5.62, 6.091], [4.27, 1.73, 12.556], [9.436, 4.611, 10.773], [5.996, 1.906, 9.02], [6.411, 9.819, 13.467], [1.309, 2.668, 12.215], [7.583, 8.795, 5.812], [6.082, 9.27, 6.277], [6.473, 1.882, 10.559], [5.758, 9.958, 11.957], [9.011, 7.675, 9.349], [2.229, 6.995, 5.327], [10.109, 0.092, 10.944], [9.071, 9.065, 6.468], [2.196, 9.582, 5.042], [5.192, 2.457, 11.427], [1.453, 8.596, 7.367], [3.56, 4.339, 5.424], [7.591, 7.595, 10.112], [3.37, 10.364, 7.253], [0.907, 8.965, 12.585], [4.518, 7.212, 8.15], [3.714, 2.834, 6.111], [7.494, 7.132, 14.422], [9.757, 4.516, 15.474], [10.072, 9.16, 11.693], [8.167, 3.986, 11.59], [4.318, 0.154, 12.237], [0.562, 0.841, 9.873], [8.462, 3.968, 13.189], [3.457, 1.497, 5.181], [0.301, 9.837, 21.931], [3.805, 2.063, 22.139], [9.843, 1.653, 16.584], [8.908, 0.681, 20.252], [5.374, 2.148, 16.641], [7.304, 0.591, 23.52], [5.51, 3.421, 20.325], [7.3, 9.837, 21.933], [2.085, 3.522, 20.244], [5.918, 5.686, 19.334], [1.94, 6.016, 19.95], [5.552, 6.998, 23.951], [7.421, 4.487, 19.857], [3.803, 0.589, 23.519], [9.285, 1.917, 18.638], [5.369, 2.254, 18.598], [9.477, 2.603, 14.74], [2.052, 8.428, 22.416], [9.053, 3.181, 22.435], [9.051, 4.555, 23.905], [2.054, 1.741, 23.955], [8.946, 7.347, 18.056], [5.552, 8.428, 22.415], [1.995, 7.446, 18.471], [0.038, 9.86, 19.85], [6.104, 0.894, 15.216], [7.356, 9.677, 19.74], [3.83, 4.984, 19.821], [3.942, 9.849, 19.757], [7.302, 5.847, 23.53], [3.802, 5.848, 23.53], [2.053, 8.886, 20.25], [9.052, 6.996, 23.951], [5.551, 9.802, 23.882], [0.258, 8.562, 18.303], [2.05, 4.555, 23.904], [5.553, 3.18, 22.436], [0.811, 0.981, 18.941], [5.519, 8.729, 20.346], [0.338, 3.395, 18.321], [0.302, 5.847, 23.529], [3.897, 6.527, 18.467], [3.8, 4.588, 21.95], [0.303, 0.591, 23.519], [4.897, 7.854, 16.4], [9.497, 10.451, 14.68], [2.431, 2.258, 16.67], [0.301, 4.589, 21.949], [5.552, 4.556, 23.904], [7.303, 4.589, 21.949], [8.943, 5.828, 19.56], [0.302, 2.066, 22.14], [9.055, 9.8, 23.884], [2.051, 6.997, 23.949], [3.524, 1.266, 19.223], [3.802, 7.311, 22.134], [0.301, 7.31, 22.132], [9.052, 8.426, 22.416], [3.259, 9.096, 18.034], [7.417, 2.901, 18.516], [2.054, 3.18, 22.436], [9.053, 1.74, 23.957], [7.302, 7.31, 22.133], [7.304, 2.065, 22.141], [9.211, 3.38, 20.312], [5.456, 5.13, 16.402], [0.281, 4.803, 19.759], [5.555, 1.74, 23.958], [2.053, 9.802, 23.884], [7.688, 6.084, 17.044], [9.299, 8.295, 16.138], [3.798, 9.836, 21.931], [3.784, 3.694, 18.287], [9.022, 8.487, 20.254], [7.309, 5.034, 14.946], [8.013, 8.859, 14.428], [0.648, 6.878, 14.247], [2.765, 2.197, 12.723], [0.314, 6.027, 17.803], [2.082, 7.228, 16.473], [2.313, 6.781, 12.204], [2.092, 2.395, 18.401], [10.111, 10.114, 16.377], [1.425, 4.282, 12.278], [0.775, 5.781, 15.798], [4.063, 3.607, 15.494], [7.18, 9.854, 15.829], [5.744, 6.642, 17.505], [5.876, 0.416, 19.141], [7.113, 8.147, 18.362], [7.55, 2.331, 15.027], [8.96, 10.322, 18.089], [8.804, 8.896, 12.653], [1.443, 9.92, 16.141], [2.109, 4.671, 15.461], [4.892, 2.036, 14.017], [3.252, 8.988, 15.955], [4.313, 10.388, 15.621]]}, "structure_after_r2SCAN": {"cell_angstrom": [10.5, 10.5, 29.0], "elements": "Si O O O O Si O Si O O O O O O O O Si O O O O Si Si O Si Si Si Si O O O O O O O O O Si O O O Si Si O O O Si O Si Si Si Si O O Si O O O O O O O Si Si O O Si Si O Si O O O O O O O Hf O O O O O O Hf Hf Hf Hf Hf Hf Hf O O Hf Hf Hf Hf Hf Hf Hf Hf Hf Hf O O O O O Hf O O O Hf O O Hf O O O O O O O O O O O O O Hf O O Hf O O O O O Hf O O O O O O O Y Nb O O O O O Nb Nb O Nb Y O Nb O O O O O O O O Nb O", "tags": "00000110011001011111111110001000100000011011111001110100100101001111111022111212111212111222212111111221221221112122111222122212221122221112211211111111111111111111111111", "positions_angstrom": [[9.438, 1.567, 7.178], [3.667, 6.087, 7.337], [10.252, 8.343, 5.558], [7.912, 2.169, 7.331], [0.241, 3.894, 8.459], [1.793, 7.766, 13.129], [5.37, 4.668, 13.593], [0.986, 3.529, 7.086], [6.335, 0.138, 7.092], [6.77, 4.711, 11.269], [6.811, 0.426, 11.083], [3.45, 8.221, 8.861], [4.907, 9.695, 5.201], [1.225, 2.127, 10.635], [9.073, 8.654, 8.057], [0.314, 2.204, 13.177], [2.357, 5.398, 11.284], [7.962, 2.598, 10.739], [1.43, 5.578, 9.946], [3.012, 8.363, 14.006], [5.464, 8.841, 10.776], [6.098, 7.388, 10.547], [5.372, 5.139, 12.043], [3.926, 4.906, 11.254], [10.416, 5.103, 9.486], [6.342, 1.71, 7.448], [2.511, 9.424, 8.271], [1.383, 8.343, 5.761], [10.166, 8.107, 10.407], [2.467, 2.821, 7.208], [5.47, 8.047, 7.141], [5.261, 2.635, 6.632], [5.686, 6.736, 11.966], [9.355, 0.16, 6.397], [1.267, 4.969, 6.412], [10.402, 2.577, 6.322], [9.43, 6.233, 8.798], [3.481, 10.419, 5.612], [10.253, 1.352, 8.572], [1.773, 10.333, 9.381], [5.402, 6.576, 9.323], [2.72, 5.62, 6.091], [4.339, 1.756, 12.458], [9.522, 4.632, 10.761], [5.983, 1.901, 9.004], [6.442, 9.767, 13.36], [1.406, 2.717, 12.134], [7.583, 8.795, 5.812], [6.082, 9.27, 6.277], [6.529, 1.899, 10.508], [5.783, 9.961, 11.862], [9.037, 7.68, 9.337], [2.229, 6.995, 5.327], [10.118, 0.126, 10.932], [9.071, 9.065, 6.468], [2.196, 9.582, 5.042], [5.272, 2.513, 11.371], [1.453, 8.596, 7.367], [3.56, 4.339, 5.424], [7.639, 7.602, 10.135], [3.37, 10.364, 7.253], [0.993, 9.002, 12.489], [4.518, 7.212, 8.15], [3.714, 2.834, 6.111], [7.496, 7.073, 14.323], [9.844, 4.513, 15.343], [10.139, 9.17, 11.626], [8.225, 4.006, 11.507], [4.35, 0.187, 12.106], [0.585, 0.854, 9.855], [8.507, 3.934, 13.1], [3.457, 1.497, 5.181], [0.392, 9.773, 21.692], [3.896, 1.999, 21.9], [9.94, 1.587, 16.399], [8.999, 0.624, 20.038], [5.451, 2.116, 16.469], [7.395, 0.527, 23.28], [5.603, 3.374, 20.096], [7.391, 9.772, 21.693], [2.172, 3.445, 20.014], [5.989, 5.674, 19.193], [2.037, 5.948, 19.752], [5.643, 6.933, 23.711], [7.516, 4.452, 19.603], [3.894, 0.525, 23.279], [9.363, 1.866, 18.423], [5.45, 2.189, 18.402], [9.56, 2.632, 14.617], [2.143, 8.364, 22.176], [9.144, 3.117, 22.196], [9.142, 4.491, 23.665], [2.145, 1.677, 23.716], [9.038, 7.276, 17.873], [5.644, 8.363, 22.176], [2.083, 7.393, 18.283], [0.127, 9.807, 19.618], [6.218, 0.868, 15.074], [7.441, 9.625, 19.502], [3.923, 4.925, 19.6], [4.042, 9.799, 19.533], [7.393, 5.783, 23.29], [3.893, 5.784, 23.29], [2.14, 8.816, 20.03], [9.143, 6.932, 23.711], [5.642, 9.738, 23.643], [0.351, 8.516, 18.077], [2.141, 4.491, 23.665], [5.644, 3.115, 22.197], [0.896, 0.917, 18.718], [5.613, 8.66, 20.109], [0.43, 3.339, 18.097], [0.393, 5.783, 23.289], [3.978, 6.472, 18.262], [3.891, 4.523, 21.711], [0.394, 0.527, 23.279], [4.986, 7.8, 16.211], [9.592, 10.362, 14.497], [2.512, 2.198, 16.454], [0.392, 4.525, 21.709], [5.643, 4.492, 23.664], [7.394, 4.525, 21.71], [9.051, 5.78, 19.402], [0.394, 2.002, 21.9], [9.146, 9.736, 23.644], [2.142, 6.933, 23.709], [3.61, 1.206, 19.007], [3.894, 7.247, 21.894], [0.392, 7.246, 21.892], [9.144, 8.362, 22.176], [3.345, 9.04, 17.838], [7.501, 2.844, 18.296], [2.145, 3.116, 22.196], [9.144, 1.675, 23.718], [7.393, 7.246, 21.893], [7.395, 2.001, 21.901], [9.296, 3.322, 20.078], [5.535, 5.086, 16.265], [0.375, 4.749, 19.534], [5.646, 1.676, 23.718], [2.144, 9.738, 23.644], [7.781, 5.95, 16.954], [9.377, 8.203, 15.952], [3.889, 9.772, 21.691], [3.861, 3.638, 18.068], [9.105, 8.427, 20.013], [7.36, 4.977, 14.833], [8.048, 8.787, 14.299], [0.771, 6.854, 14.044], [2.865, 2.289, 12.682], [0.413, 5.979, 17.633], [2.169, 7.187, 16.282], [2.416, 6.834, 11.994], [2.172, 2.334, 18.182], [10.207, 10.045, 16.176], [1.504, 4.331, 12.16], [0.874, 5.776, 15.605], [4.135, 3.577, 15.32], [7.306, 9.841, 15.707], [5.822, 6.61, 17.347], [5.952, 0.345, 18.912], [7.202, 8.09, 18.126], [7.644, 2.309, 14.931], [9.043, 10.256, 17.891], [8.87, 8.828, 12.561], [1.537, 9.853, 15.932], [2.186, 4.641, 15.287], [5.007, 1.995, 13.9], [3.365, 8.949, 15.769], [4.423, 10.357, 15.497]]}, "run_times": ["melt and quench of 2 cells with the learned potential PET-MAD, 64 runs (170 atoms): 3,307 to 7,091 s each on 4 vCPUs (AMD EPYC, Intel Xeon).", "r²SCAN relaxation, 127 runs (170 atoms): 112 to 1,051 s each on 16 vCPUs (AMD EPYC, Intel Xeon).", "HSE06 single point, 4 runs (170 atoms): 429 to 949 s each on 16 vCPUs (AMD EPYC, Intel Xeon)."]}